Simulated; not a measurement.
{"series": "V adatoms on Si(111), with different endings", "what_changes": "the surface's ending", "about": "These values are gathered from the members' own records, and the series may have further members that aren't given here. A pair of members is compared in the methods that have both. The methods disagree on it if two put it in opposite orders, each by more than any stated margin, and it's otherwise too close to tell if one is within that margin. Signs are counted likewise. A percentage is null where the mean size is within the margin. Agreement between methods doesn't show that they're right.", "quantities": [{"quantity": "adsorption energy, in eV", "methods_and_checks": ["Plane-wave PAW in the DFT code. Sites and paths were searched on a learned potential that was corrected to each member's first method, and were converged in every semilocal one, while any hybrid's values are single points. An adsorption energy is from the clean slab and the free atom, and is negative where the atom binds. Against 26 measured adsorption energies of metal atoms, nearly all on metals, r²SCAN+rVV10's median error is 26% (0.53 eV; always guessing the measured median gives 15%), and it binds too strongly in 21. That misses our mark of 10%."], "members": [{"member": "Si(111), with one Cl on each top Si atom", "note": "Its own record lists a doubt, and the adatom is only metastable on the surface. A rearranged structure has an adsorption energy of -4.00 eV in r²SCAN+rVV10.", "r²SCAN+rVV10": -3.047, "rev-vdW-DF2": -3.142, "PBEsol": -3.972, "HSE06+D3(BJ)": -2.758}, {"member": "Si(111), with one F on each top Si atom", "note": "Its own record lists a doubt.", "r²SCAN+rVV10": -2.209, "rev-vdW-DF2": -2.237, "PBEsol": -2.667, "HSE06+D3(BJ)": -2.09}, {"member": "Si(111), with one H on each top Si atom", "note": "Its own record lists a doubt, and the adatom is only metastable on the surface. A rearranged structure has an adsorption energy of -2.33 eV in r²SCAN+rVV10. Its lowest site has opened a bond of the surface's caps.", "r²SCAN+rVV10": -2.218, "rev-vdW-DF2": -2.472, "PBEsol": -3.159, "HSE06+D3(BJ)": -1.947}], "agreement": {"margin": 0.02, "all methods": {"on_each_member's_sign": {"agree": 3, "disagree": 0}, "on_each_pair's_order": {"agree": 2, "disagree": 1}}, "rev-vdW-DF2 against r²SCAN+rVV10": {"on_each_member's_sign": {"agree": 3, "disagree": 0}, "on_each_pair's_order": {"agree": 2, "disagree": 0, "too_close_to_tell": 1}, "mean_difference": -0.126, "mean_absolute_difference_as_percent_of_the_mean_size": 5.0, "mean_absolute_difference_in_changes_between_members_as_percent_of_their_mean_size": 27.0}, "PBEsol against r²SCAN+rVV10": {"on_each_member's_sign": {"agree": 3, "disagree": 0}, "on_each_pair's_order": {"agree": 2, "disagree": 0, "too_close_to_tell": 1}, "mean_difference": -0.775, "mean_absolute_difference_as_percent_of_the_mean_size": 31.1, "mean_absolute_difference_in_changes_between_members_as_percent_of_their_mean_size": 57.6}, "HSE06+D3(BJ) against r²SCAN+rVV10": {"on_each_member's_sign": {"agree": 3, "disagree": 0}, "on_each_pair's_order": {"agree": 2, "disagree": 0, "too_close_to_tell": 1}, "mean_difference": 0.226, "mean_absolute_difference_as_percent_of_the_mean_size": 9.1, "mean_absolute_difference_in_changes_between_members_as_percent_of_their_mean_size": 20.3}}}]}